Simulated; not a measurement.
{"series": "Sharp joins with W-terminated WC(0001)", "what_changes": "the other conductor, and with it the match of the lattices", "about": "These values are gathered from the members' own records, and the series may have further members that aren't given here. A pair of members is compared in the methods that have both. The methods disagree on it if two put it in opposite orders, each by more than any stated margin, and it's otherwise too close to tell if one is within that margin. Signs are counted likewise. A percentage is null where the mean size is within the margin. Agreement between methods doesn't show that they're right.", "quantities": [{"quantity": "the specific resistance at 300 K, in fΩ m²", "methods_and_checks": ["Landauer transmission at zero bias between perfect leads, by plane-wave DFT, with every method on one structure. The value is 1/G − (1/G₁ + 1/G₂)/2, where G₁ and G₂ are the ballistic conductances of the two leads alone. This method missed its lab check. On sharp joins of 27 pairs of elemental metals, the main method differed from the resistances measured in cold, mostly sputtered multilayers by a factor of 1.8 on average, with 16 too high, and several off by over threefold. A magnet counted by a quarter of the sum of its two spins' resistances. Without the 4 pairs that mix most in those samples the mean factor was 1.6. Where two pairs' measurements differ by over 75%, it ordered them rightly 83% of the time. Through a layer of h-BN it was many orders of magnitude under the one measurement, whose transferred sheet may not have been in clean contact. We found no usable measurement for a conducting liner, a residue or a compound's join."], "members": [{"member": "Cu(111)", "note": "3:4 cells of WC:Cu, with their closest rows of metal atoms 30° apart and strains of up to 0.1%. In LAK: a crystal has few channels. Other forms, in r²SCAN: 18.1 (0.02 J/m² higher).", "r²SCAN": 18.3, "PBEsol": 12.8, "LAK": 30.0, "PBEsol+SOC": 12.8}, {"member": "Ir(111)", "note": "12:13 cells of WC:Ir, with their closest rows of metal atoms 16° apart and strains of up to 1.5%.", "r²SCAN": 5.57, "PBEsol": 4.89, "LAK": 6.49, "PBEsol+SOC": 5.28}, {"member": "Mo(110)", "note": "14:15 cells of WC:Mo, with their closest rows of metal atoms 0° apart and strains of up to 1.1%. In LAK: a crystal has few channels. The first transmission failed in PBEsol+SOC, and was run again with other settings. In r²SCAN, PBEsol and LAK the slab has about 15 Å of each crystal, k-points that span 57 Å and Fermi–Dirac occupations at 300 K. In PBEsol+SOC the slab has about 15 Å of each crystal, k-points that span 38 Å and Fermi–Dirac occupations at 300 K.", "r²SCAN": 5.79, "PBEsol": 5.13, "LAK": 6.75, "PBEsol+SOC": 5.47}, {"member": "Rh(111)", "note": "13:16 cells of WC:Rh, with their closest rows of metal atoms 14° apart and strains of up to 1.2%. In LAK: a crystal has few channels. The first transmission failed in PBEsol+SOC, and was run again with other settings. In r²SCAN, PBEsol and LAK the slab has about 15 Å of each crystal, k-points that span 57 Å and Fermi–Dirac occupations at 300 K. In PBEsol+SOC the slab has about 15 Å of each crystal, k-points that span 38 Å and Fermi–Dirac occupations at 300 K.", "r²SCAN": 5.42, "PBEsol": 4.59, "LAK": 7.21, "PBEsol+SOC": 5.05}, {"member": "Ru(0001)", "note": "13:16 cells of WC:Ru, with their closest rows of metal atoms 14° apart and strains of up to 1.5%. In LAK: a crystal has few channels. The first transmission failed in PBEsol+SOC, and was run again with other settings. In r²SCAN, PBEsol and LAK the slab has about 15 Å of each crystal, k-points that span 57 Å and Fermi–Dirac occupations at 300 K. In PBEsol+SOC the slab has about 15 Å of each crystal, k-points that span 38 Å and Fermi–Dirac occupations at 300 K.", "r²SCAN": 5.38, "PBEsol": 4.92, "LAK": 6.25, "PBEsol+SOC": 5.08}, {"member": "W(110)", "note": "14:15 cells of WC:W, with their closest rows of metal atoms 0° apart and strains of up to 1.4%. In LAK: a crystal has few channels. ", "r²SCAN": 6.18, "PBEsol": 5.24, "LAK": 7.98, "PBEsol+SOC": 6.03}], "agreement": {"margin": 0.02, "all methods": {"on_each_member's_sign": {"agree": 6, "disagree": 0}, "on_each_pair's_order": {"agree": 11, "disagree": 4}}, "PBEsol against r²SCAN": {"on_each_member's_sign": {"agree": 6, "disagree": 0}, "on_each_pair's_order": {"agree": 13, "disagree": 2}, "mean_difference": -1.51, "mean_absolute_difference_as_percent_of_the_mean_size": 19.4, "mean_absolute_difference_in_changes_between_members_as_percent_of_their_mean_size": 39.0}, "LAK against r²SCAN": {"on_each_member's_sign": {"agree": 6, "disagree": 0}, "on_each_pair's_order": {"agree": 13, "disagree": 2}, "mean_difference": 3.01, "mean_absolute_difference_as_percent_of_the_mean_size": 38.7, "mean_absolute_difference_in_changes_between_members_as_percent_of_their_mean_size": 85.9}, "PBEsol+SOC against r²SCAN": {"on_each_member's_sign": {"agree": 6, "disagree": 0}, "on_each_pair's_order": {"agree": 14, "disagree": 1}, "mean_difference": -1.16, "mean_absolute_difference_as_percent_of_the_mean_size": 14.9, "mean_absolute_difference_in_changes_between_members_as_percent_of_their_mean_size": 40.3}}}, {"quantity": "the work of adhesion (the least, where several interfaces were parted), in J/m²", "methods_and_checks": ["Plane-wave DFT, at 0 K, with the other methods as single points. Works of adhesion missed our lab check, on 12 similar pairs, nearly all with Cu. Clean cells at 0 K differed from the measurements, most of which were made hot, by 99% of their size on average (10 too high)."], "members": [{"member": "Cu(111)", "note": "3:4 cells of WC:Cu, with their closest rows of metal atoms 30° apart and strains of up to 0.1%.", "r²SCAN": 3.44, "PBEsol": 3.69, "RPBE": 2.77}, {"member": "Ir(111)", "note": "12:13 cells of WC:Ir, with their closest rows of metal atoms 16° apart and strains of up to 1.5%.", "r²SCAN": 5.84, "PBEsol": 6.07, "RPBE": 5.08}, {"member": "Mo(110)", "note": "14:15 cells of WC:Mo, with their closest rows of metal atoms 0° apart and strains of up to 1.1%.", "r²SCAN": 5.48, "PBEsol": 5.71, "RPBE": 4.8}, {"member": "Rh(111)", "note": "13:16 cells of WC:Rh, with their closest rows of metal atoms 14° apart and strains of up to 1.2%.", "r²SCAN": 5.22, "PBEsol": 5.45, "RPBE": 4.54}, {"member": "Ru(0001)", "note": "13:16 cells of WC:Ru, with their closest rows of metal atoms 14° apart and strains of up to 1.5%.", "r²SCAN": 5.07, "PBEsol": 5.35, "RPBE": 4.37}, {"member": "W(110)", "note": "14:15 cells of WC:W, with their closest rows of metal atoms 0° apart and strains of up to 1.4%.", "r²SCAN": 5.98, "PBEsol": 6.15, "RPBE": 5.26}], "agreement": {"margin": 0.05, "all methods": {"on_each_member's_sign": {"agree": 6, "disagree": 0}, "on_each_pair's_order": {"agree": 15, "disagree": 0}}, "PBEsol against r²SCAN": {"on_each_member's_sign": {"agree": 6, "disagree": 0}, "on_each_pair's_order": {"agree": 15, "disagree": 0}, "mean_difference": 0.232, "mean_absolute_difference_as_percent_of_the_mean_size": 4.5, "mean_absolute_difference_in_changes_between_members_as_percent_of_their_mean_size": 4.0}, "RPBE against r²SCAN": {"on_each_member's_sign": {"agree": 6, "disagree": 0}, "on_each_pair's_order": {"agree": 15, "disagree": 0}, "mean_difference": -0.702, "mean_absolute_difference_as_percent_of_the_mean_size": 13.6, "mean_absolute_difference_in_changes_between_members_as_percent_of_their_mean_size": 3.9}}}]}